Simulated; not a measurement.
{"formula": "Re", "space_group": "P6_3/mmc", "property": "relaxed structure and ground state", "method": {"name": "PBEsol", "program": "dft", "in_general": "The crystal is relaxed with density functional theory in a plane-wave PAW code, using PBEsol, a GGA functional, with spin. DFT starts from a learned potential's guess (PET-MAD or PET-OMat) where that lies near the starting structure, and from the starting structure too where the guess goes far. A few collinear magnetic orders are tried wherever a moment survives, and the relaxation keeps the starting symmetry unless such an order lowers it. All this is at 0 K, for perfectly ordered crystals, without zero-point energy, spin–orbit coupling, a Hubbard U or long-range dispersion forces."}, "structure": {"cell": {"a": 2.75, "c": 4.443}, "sites": [["Re", "2c", "1/3", "2/3", 0.25]], "relaxed_in": "PBEsol", "starting_structure": "a measured one from the Crystallography Open Database", "before_relaxation": {"space_group": "P6_3/mmc", "cell": {"a": 2.761, "c": 4.458}, "sites": [["Re", "2c", "1/3", "2/3", 0.25]]}}, "values": {"volume_Å3_per_atom": 14.55, "density_g_per_cm3": 21.25, "formation_energy_eV_per_atom": 0.0, "band_gap_eV": 0.0, "magnetic_order": "none"}, "measured": ["Measured at an unlisted temperature: a = 2.761 Å and c = 4.458 Å (Wyckoff, Crystal Structures, volume 1, 1963; COD 9008512). The relaxed volume is 1.1% smaller."], "notes_on_the_results": {"notes": ["Relaxed Re: space group P6_3/mmc, 2 atoms in the primitive cell, 14.55 Å³ per atom, 21.25 g/cm³", "Neighbours: Re has 12 Re (6 at 2.73 and 6 at 2.75 Å) [anticuboctahedron].", "Formation energy: 0.000 eV per atom, from hcp Re (space group P6_3/mmc).", "Magnetism: no moments. No lower state came from starting with parallel spins.", "Band gap (PBEsol): none, so it is a metal. The density of states at the Fermi level, averaged over about 0.1 eV, is 0.76 per eV per atom."]}, "run_times": {"this_calculation": ["PBEsol single point, 3 runs (2 atoms): from 2 s (320 k-points, spin-polarised) to 5 s (2,250 k-points, spin-polarised, light settings) on 4 vCPUs, summing to 10 s.", "PBEsol relaxation, 2 runs (2 atoms): 11 s (3,564 k-points, 5 steps) and 13 s (8,640 k-points, 4 steps) on 4 vCPUs.", "PBEsol single point with band energies (2 atoms, 1,764 k-points, bands at 502 k-points): 3 s on 4 vCPUs (AMD EPYC).", "Together these used 2.5 vCPU-minutes."]}}